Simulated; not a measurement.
{"formula": "Ba(SCN)Cl", "space_group": "P2_1/m", "property": "phonon spectrum", "method": {"name": "harmonic phonons by finite displacements in r²SCAN", "program": "The DFT code for the forces and phonopy 4.13 for the interpolation, with our own scripts for the force constants and sums", "known_error": "In our tests of r²SCAN on insulators without moments, the highest optical frequency at Γ, without any longitudinal shift, was typically 1.3% from the measured one (91 crystals) and the entropy at 298 K 1.2% (62), with nine in ten within about 6 and 4%, but one soft polar mode was 30% too low."}, "notes": ["The force constants are from frozen waves at 10 distinct wavevectors, on a superlattice that is at least 14 Å across.", "The LO–TO splitting is from Born charges and ε∞ found by perturbation theory with r²SCAN.", "The optical frequencies at Γ are without the shift of the longitudinal modes.", "The sums over the modes are given whether or not the crystal survives to each temperature, and leave out anharmonicity and thermal expansion.", "An instability between the calculated wavevectors could be missed, as could a weak one to a uniform strain.", "The Debye temperature is that of a Debye spectrum with the same mean frequency, and can lie far from the usual one, which rests on the sound waves.", "The dispersion's lines are in the reciprocal axes of the conventional cell, and run from Γ up to the wave that doubles the primitive cell. A point with * is interpolated, which is least sure for the lowest branches, and can make a real mode imaginary. At ζ = 0 the longitudinal modes have their shift for that direction.", "Wavevectors q are in the reciprocal axes of the conventional cell.", "The remaining notes are on the crystal's structure and ground state.", "The gap in r²SCAN is typically 20 to 30% too narrow, by our tests."], "values": {"has_imaginary_modes": false, "highest_frequency_cm-1": 2147, "optical_frequencies_at_gamma_cm-1": [61, 62, 88, 99, 109, 114, 115, 119, 126, 129, 129, 141, 144, 146, 149, 171, 178, 179, 180, 480, 486, 488, 500, 800, 801, 2107, 2113], "highest_longitudinal_frequency_at_gamma_cm-1": 2146, "frequencies_at_zone_boundary_cm-1": {"q = (0, 0, 1/2)": [34, 35, 43, 48, 49, 69, 106, 108, 116, 121, 125, 129, 131, 137, 143, 146, 150, 153, 176, 177, 180, 194, 481, 486, 488, 500, 800, 801, 2107, 2116], "q = (1/2, 0, 1/2)": [41, 42, 55, 56, 84, 93, 105, 106, 108, 124, 130, 136, 138, 140, 144, 149, 158, 164, 172, 173, 181, 184, 480, 483, 492, 498, 797, 799, 2109, 2144], "q = (1/2, 0, 0)": [46, 47, 50, 63, 88, 89, 103, 107, 110, 121, 127, 128, 137, 140, 140, 156, 157, 166, 175, 178, 180, 181, 479, 484, 492, 498, 797, 798, 2112, 2144], "q = (0, 1/2, 0)": [52, 52, 60, 60, 93, 93, 102, 102, 109, 109, 125, 125, 132, 132, 138, 138, 153, 153, 165, 165, 200, 200, 481, 481, 498, 498, 800, 800, 2107, 2107], "q = (0, 1/2, 1/2)": [53, 53, 59, 59, 87, 87, 103, 103, 113, 113, 122, 122, 133, 133, 144, 144, 152, 152, 163, 163, 198, 198, 481, 481, 498, 498, 800, 800, 2107, 2107], "q = (1/2, 1/2, 1/2)": [58, 58, 74, 74, 92, 92, 109, 109, 112, 112, 122, 122, 130, 130, 145, 145, 154, 154, 173, 173, 196, 196, 480, 480, 500, 500, 797, 797, 2111, 2111], "q = (1/2, 1/2, 0)": [59, 59, 69, 69, 101, 101, 105, 105, 112, 112, 118, 118, 127, 127, 150, 150, 155, 155, 170, 170, 198, 198, 480, 480, 500, 500, 797, 797, 2111, 2111]}, "dispersion_cm-1": {"(ζ, 0, 0)": {"ζ = 0": [0, 0, 0, 61, 62, 88, 105, 109, 114, 115, 119, 126, 129, 141, 144, 146, 146, 171, 177, 178, 179, 185, 480, 486, 488, 500, 801, 801, 2107, 2143], "ζ = 1/4*": [29, 29, 58, 62, 75, 81, 102, 108, 112, 118, 126, 129, 131, 141, 141, 146, 153, 166, 176, 179, 180, 182, 480, 486, 488, 500, 799, 800, 2109, 2144], "ζ = 1/2": [46, 47, 50, 63, 88, 89, 103, 107, 110, 121, 127, 128, 137, 140, 140, 156, 157, 166, 175, 178, 180, 181, 479, 484, 492, 498, 797, 798, 2112, 2144]}, "(0, ζ, 0)": {"ζ = 0": [0, 0, 0, 61, 62, 88, 99, 110, 114, 115, 119, 126, 129, 141, 144, 146, 149, 154, 171, 178, 180, 218, 480, 488, 488, 500, 801, 801, 2107, 2113], "ζ = 1/4*": [31, 39, 58, 64, 74, 79, 95, 111, 112, 119, 120, 124, 129, 137, 142, 146, 148, 153, 167, 171, 191, 212, 480, 484, 494, 500, 800, 801, 2106, 2111], "ζ = 1/2": [52, 52, 60, 60, 93, 93, 102, 102, 109, 109, 125, 125, 132, 132, 138, 138, 153, 153, 165, 165, 200, 200, 481, 481, 498, 498, 800, 800, 2107, 2107]}, "(0, 0, ζ)": {"ζ = 0": [0, 0, 0, 61, 62, 88, 102, 109, 115, 119, 126, 128, 129, 139, 141, 144, 146, 165, 171, 178, 179, 195, 481, 486, 488, 500, 801, 801, 2107, 2117], "ζ = 1/4*": [20, 21, 29, 54, 57, 81, 104, 108, 116, 120, 125, 129, 130, 138, 142, 145, 147, 159, 175, 177, 180, 195, 481, 486, 488, 500, 800, 801, 2107, 2117], "ζ = 1/2": [34, 35, 43, 48, 49, 69, 106, 108, 116, 121, 125, 129, 131, 137, 143, 146, 150, 153, 176, 177, 180, 194, 481, 486, 488, 500, 800, 801, 2107, 2116]}}, "density_of_states": {"bin_width_cm-1": 200, "percent_of_modes": [72, 1, 13, 5, 1, 0, 0, 0, 0, 0, 7]}, "mean_frequency_cm-1": 348, "mean_frequency_by_element_cm-1": {"Ba": 83, "C": 750, "N": 538, "S": 231, "Cl": 139}, "debye_temperature_of_the_mean_frequency_K": 668, "widest_gap_cm-1": 1304, "branch_groups": [{"branches": 22, "range_cm-1": [0, 218], "kinetic_energy_percent": {"Ba": 27, "Cl": 27, "S": 22, "N": 16}}, {"branches": 4, "range_cm-1": [479, 502], "kinetic_energy_percent": {"C": 72, "N": 22}}, {"branches": 2, "range_cm-1": [796, 801], "kinetic_energy_percent": {"S": 42, "N": 38, "C": 19}}, {"branches": 2, "range_cm-1": [2105, 2147], "kinetic_energy_percent": {"C": 61, "N": 39}}], "zero_point_energy_meV_per_atom": 64.8, "vibrational_free_energy_meV_per_atom": {"50 K": 64, "100 K": 60, "200 K": 41, "298 K": 13, "600 K": -111, "1000 K": -330}, "vibrational_entropy_J_per_K_mol_atoms": {"50 K": 4.3, "100 K": 12.0, "200 K": 23.5, "298 K": 31.3, "600 K": 46.4, "1000 K": 58.2}, "isochoric_heat_capacity_J_per_K_mol_atoms": {"50 K": 7.8, "100 K": 14.2, "200 K": 18.5, "298 K": 20.4, "600 K": 22.6, "1000 K": 23.7}, "isochoric_specific_heat_at_298_K_J_per_g_K": 0.442, "mean_on_site_force_constant_N_per_m": {"Ba": 68, "C": 757, "N": 585, "S": 221, "Cl": 43}, "rms_displacement_along_one_axis_at_298_K_Å": {"Ba": 0.122, "C": 0.13, "N": 0.152, "S": 0.143, "Cl": 0.134}, "rms_displacement_along_one_axis_at_0_K_Å": {"Ba": 0.043, "C": 0.068, "N": 0.077, "S": 0.065, "Cl": 0.062}, "rms_displacement_by_axis_at_298_K_Å": {"Ba": {"a": 0.117, "b": 0.114, "c": 0.134}, "C": {"a": 0.117, "b": 0.131, "c": 0.14}, "N": {"a": 0.12, "b": 0.153, "c": 0.174}, "S": {"a": 0.12, "b": 0.161, "c": 0.141}, "Cl": {"a": 0.127, "b": 0.138, "c": 0.138}}}, "structure": {"cell": {"a": 5.885, "b": 4.647, "c": 8.723, "beta": 99.24}, "sites": [["Ba", "2e", 0.2101, 0.25, 0.3007], ["C", "2e", 0.3965, 0.25, 0.8461], ["N", "2e", 0.5806, 0.25, 0.8102], ["S", "2e", 0.1413, 0.25, 0.8959], ["Cl", "2e", 0.7472, 0.25, 0.4494]], "relaxed_in": "r²SCAN", "starting_structure": "a measured one from the Crystallography Open Database"}, "ground_state": {"method": "r²SCAN", "program": "dft", "energy_above_hull_meV_per_atom": 80, "magnetic_order": "none"}, "notes_on_the_results": {"notes": ["The zone's boundary is listed only where a wave doubles the cell. The softest mode there has 70% of its kinetic energy on Ba and 19% on Cl, and moves the atoms mostly along a."]}, "run_times": {"this_property": ["r²SCAN single point, 21 runs (10 atoms, 64 k-points): 10 to 20 s each on 4 vCPUs (AMD EPYC), summing to 5.1 min.", "r²SCAN single point, 92 runs: from 6 s (20 atoms, 32 k-points) to 25 s (40 atoms, 16 k-points) on 16 vCPUs, summing to 19 min.", "r²SCAN DFPT permittivity and Born charges with their ground state (10 atoms, 36 k-points, further k-points of its own for the field's response): 11 s on 16 vCPUs (AMD EPYC).", "phonopy, phonon spectrum and thermal properties from given force constants (10 atoms): 3 s on 4 vCPUs (AMD EPYC).", "phonopy, phonon density of states from given force constants (10 atoms): 2 s on 4 vCPUs (AMD EPYC).", "phonopy, phonon dispersion from given force constants (10 atoms): 2 s on 4 vCPUs (AMD EPYC).", "Together these used 5.5 vCPU-hours."]}}